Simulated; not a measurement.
{"formula": "Ra3Mo2O6N2", "space_group": "R-3m", "property": "electric field gradients and quadrupole couplings", "method": {"name": "r²SCAN", "program": "dft", "known_error": "In our tests on 74 crystals, 83 quadrupole couplings of various elements lay typically 10% from the measured ones, and within 25% four times in five, though small ones can be far off."}, "notes": ["The gradients are for atoms at rest. Vzz is the tensor's principal value of largest size. A coupling is the size of eQVzz/h, for the isotope's tabulated quadrupole moment Q (Stone, IAEA, INDC(NDS)-0833, 2021). A site's number counts its element's sites in the structure's order.", "We haven't compared a gradient at Ra1 and Ra2 with measurement, so the known error doesn't cover it.", "The values leave out spin–orbit coupling.", "The remaining notes are on the crystal's structure and ground state.", "Nearly all the compounds of Ra from which the hull is built are copies of like elements' compounds, so a missing competing phase is likelier than usual.", "In a wide-gap oxide of Ti, V, Nb, Ta, Mo or W, the gap in r²SCAN is typically 0 to 15% below the measured edge of absorption, by our tests."], "structure": {"cell": {"a": 6.094, "c": 22.019}, "sites": [["Ra", "3a", 0, 0, 0], ["Ra", "6c", 0, 0, 0.2032], ["Mo", "6c", 0, 0, 0.4076], ["O", "18h", 0.1638, 0.8362, 0.565], ["N", "6c", 0, 0, 0.3293]], "relaxed_in": "r²SCAN", "starting_structure": "a guess, made by putting other elements into another crystal's structure, with its cell estimated from like compounds, by learned potentials and a fit to DFT's volumes"}, "values": {"sites": {"Ra1": {"Vzz_1e21_V_per_m2": -44.3, "asymmetry": 0.0}, "Ra2": {"Vzz_1e21_V_per_m2": -32.9, "asymmetry": 0.0}, "Mo": {"Vzz_1e21_V_per_m2": -2.52, "asymmetry": 0.0, "isotope": "95Mo", "quadrupole_coupling_size_MHz": 1.34, "highest_NQR_line_MHz": 0.402}, "O": {"Vzz_1e21_V_per_m2": -4.24, "asymmetry": 0.01, "isotope": "17O", "quadrupole_coupling_size_MHz": 2.62, "highest_NQR_line_MHz": 0.787}, "N": {"Vzz_1e21_V_per_m2": -3.1, "asymmetry": 0.0, "Vzz_axis": "along c (towards a neighbouring Mo)", "isotope": "14N", "quadrupole_coupling_size_MHz": 1.53, "highest_NQR_line_MHz": 1.15}}}, "ground_state": {"method": "r²SCAN", "program": "dft", "energy_above_hull_meV_per_atom": 0, "magnetic_order": "none"}, "notes_on_the_results": {"notes": ["By Löwdin's projections, N's p orbital along the axis of Vzz holds 1.32 electrons, and the two across it 1.31 each on average. These counts move charge from anions to cations, so they compare only between sites with like neighbours, and to about 0.03 electron. In our tests an imbalance of under 0.2 electron followed the gradient poorly."]}, "run_times": {"this_property": ["r²SCAN single point with electric field gradients (13 atoms, 196 k-points): 21 s on 4 vCPUs (Intel Xeon).", "r²SCAN single point (13 atoms, 196 k-points): 32 s on 4 vCPUs (Intel Xeon).", "Together these used 3.5 vCPU-minutes."]}}